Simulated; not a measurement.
{"formula": "K3AuI2", "space_group": "Immm", "property": "Bader charges", "method": {"name": "r²SCAN+rVV10, with Bader's analysis of the density", "program": "our DFT code", "known_error": "In our tests on over 100 crystals, our DFT code's and VASP's mean charges of an element differed by 0.01 e in the median, and by about 0.3 e at most, in perchlorates, where our DFT code's match a calculation with all the electrons."}, "notes": ["A Bader charge is not an oxidation state: in a salt it's usually smaller, and in an alloy it also counts how the atoms share the space.", "Our own script averages the atoms' charges, and gives any maximum of the density on a bond between two like atoms of a non-metal or metalloid to those atoms.", "The values leave out spin–orbit coupling.", "The remaining notes are on the crystal's structure and ground state.", "In our tests on compounds of Rh, Ir, Pd, Pt or Au with oxygen or a halogen, the gap in r²SCAN+rVV10 was typically 30 to 50% narrower than HSE06's, which may itself be too wide."], "values": {"mean_charges_e": {"K": 0.82, "Au": -0.82, "I": -0.82}, "mean_basin_volumes_Å3": {"K": 22.6, "Au": 54.4, "I": 60.8}}, "structure": {"cell": {"a": 4.854, "b": 6.89, "c": 14.577}, "sites": [["K", "2a", 0, 0, 0], ["K", "4i", 0, 0, 0.3421], ["Au", "2d", 0.5, 0, 0.5], ["I", "4j", 0.5, 0, 0.169]], "relaxed_in": "r²SCAN+rVV10", "starting_structure": "a calculated one from the Alexandria database"}, "ground_state": {"method": "r²SCAN+rVV10", "program": "our DFT code", "energy_above_hull_meV_per_atom": 53, "magnetic_order": "none"}, "run_times": {"this_property": ["Our DFT code, r²SCAN+rVV10 single point with Bader charges (6 atoms, 160 k-points): 34 s on 4 vCPUs (Intel Xeon)."]}}